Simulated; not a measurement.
{"formula": "KNaNpCl6", "space_group": "P-31c", "property": "electric field gradients and quadrupole couplings", "method": {"name": "r²SCAN+U (U = 1 eV on Np)", "program": "dft", "known_error": "In our tests on 74 crystals, none a known magnet or with a U, 83 quadrupole couplings lay typically 10% from the measured ones, but small ones can be far off, and in four salts with nearly degenerate d orbitals Fe's Mössbauer splittings were mostly 1.6 to 3 times too large."}, "notes": ["The gradients are for atoms at rest. Vzz is the tensor's principal value of largest size. A coupling is the size of eQVzz/h, for the isotope's tabulated quadrupole moment Q (Stone, IAEA, INDC(NDS)-0833, 2021).", "Spin–orbit coupling is left out, which can move the gradients at and beside Np. In our tests it moved some heavy elements' by next to nothing, and Bi's in Bi₂Se₃ by over half.", "The gradients are those of the magnetic state, whose order, uneven filling of the orbitals or slight distortion can give a site a gradient or an asymmetry that the structure's symmetry forbids. Where it makes a site's atoms differ, the largest is given. An NQR line leaves out the hyperfine field of that order, which would split it.", "The remaining notes are on the crystal's structure and ground state.", "The ground state's moments on neptunium are the spins alone, without the orbital moments that spin–orbit coupling brings. The real moments on neptunium, and their order, may be quite different, or they may vanish.", "With spin–orbit coupling a gap in r²SCAN+U is usually too narrow, so it needn't be nearer the real one than the gap without.", "r²SCAN+U can choose the wrong magnetic order, or give one to a crystal that really has none."], "caution": "The crystal's structure or ground state is in some doubt; see the notes after the results.", "structure": {"cell": {"a": 7.064, "c": 13.32}, "sites": [["K", "2b", 0, 0, 0], ["Na", "2c", "1/3", "2/3", 0.25], ["Np", "2d", "2/3", "1/3", 0.25], ["Cl", "12i", 0.0193, 0.3722, 0.6377]], "relaxed_in": "r²SCAN+U (U = 1 eV on Np)", "starting_structure": "a calculated one from the Alexandria database"}, "values": {"sites": {"K": {"Vzz_1e21_V_per_m2": -0.144, "asymmetry": 0.0, "isotope": "39K", "quadrupole_coupling_size_MHz": 0.211, "highest_NQR_line_MHz": 0.105}, "Na": {"Vzz_1e21_V_per_m2": 0.133, "asymmetry": 0.0, "isotope": "23Na", "quadrupole_coupling_size_MHz": 0.335, "highest_NQR_line_MHz": 0.168}, "Np": {"Vzz_1e21_V_per_m2": null}, "Cl": {"Vzz_1e21_V_per_m2": 5.03, "asymmetry": 0.47, "Vzz_axis": "towards a neighbouring Np", "isotope": "35Cl", "quadrupole_coupling_size_MHz": 9.93, "highest_NQR_line_MHz": 5.14}}}, "ground_state": {"method": "r²SCAN+U", "program": "dft", "energy_above_hull_meV_per_atom": 0, "magnetic_order": "ferromagnetic", "kind_of_order_is_decided_in_this_method": false}, "notes_on_the_results": {"notes": ["In 10²¹ V/m², Vzz comes out as +1.96 (asymmetry 0.00) at Np. That isn't given as a value, since the f shell may be partly filled, and this calculation can't be relied on for which of its orbitals are filled.", "By Löwdin's projections, Cl's p orbital along the axis of Vzz holds 1.74 electrons, and the two across it 1.87 each on average. These counts move charge from anions to cations, so they compare only between sites with like neighbours, and to about 0.03 electron. In our tests an imbalance of under 0.2 electron followed the gradient poorly.", "The remaining notes are on the crystal's structure and ground state.", "The magnetic order is undecided, since the lowest states are too close to rank with confidence. The spins lie 7.1 Å or more apart and hardly couple, so they would be paramagnetic at all but the lowest temperatures.", "The electrons with a U may settle in several states, and this is the lowest that a search found in this cell."]}, "run_times": {"this_property": ["r²SCAN+U single point with electric field gradients (18 atoms, 75 k-points, spin-polarised): 13 s on 16 vCPUs (AMD EPYC).", "r²SCAN+U single point (18 atoms, 75 k-points, spin-polarised): 33 s on 16 vCPUs (Intel Xeon).", "Together these used 12 vCPU-minutes."]}}